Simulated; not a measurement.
{"formula": "Sr2NdTaO6", "space_group": "P2_1/c", "property": "Seebeck coefficient against doping and temperature", "of": {"carriers": "holes"}, "method": {"name": "Boltzmann equation at a constant relaxation time, on r²SCAN's bands with spin–orbit coupling", "program": "VASP 6.6.1 and BoltzTraP2 26.3.1", "known_error": "In our only tests with gaps over 1 eV in r²SCAN, on three oxides and TiCoSb, whose gaps reach 2.2 eV, it fell short of all 14 measured coefficients, typically by a third."}, "notes": ["The bands are VASP's, with its own PAW files, since our DFT code can't give spin–orbit coupling with the PAW files that we made to hold 4f in the core. So their gap without the coupling can differ from the ground state's.", "BoltzTraP2 interpolated the bands from 205 k-points that symmetry leaves distinct, and misses further points near the edges by about 2 meV.", "Each mass is that of one parabolic band with as many holes and the same conductivity or Seebeck coefficient.", "The values without an axis are for grains of all orientations side by side. In so low a symmetry the axes are the conductivity's principal ones, which are found anew at each doping and temperature.", "While one sign of carrier conducts, the coefficient depends on how the relaxation time changes with energy, and not on its length. The second set of values has scattering in proportion to the density of states, which in doped crystals missed measurements by more, nearly always falling short, and sometimes had the wrong sign.", "Doping only moves the Fermi level in the static crystal's bands, which is crude at 10²¹ per cm³. Phonon drag and polarons are left out, and whether the crystal can be so doped or so heated isn't calculated.", "The remaining notes are on the crystal's structure and ground state.", "Nd is calculated as trivalent, with its 4f electrons held in the core, so their moment and levels are left out. Its PAW file is pslibrary's, regenerated with an added f projector that was set by agreement with VASP.", "The gap in r²SCAN is usually too narrow, but the 4f levels that are left out, above all Pr's and Tb's, can really lie inside a wide gap, and make the real one narrower still.", "The ground state's values with spin–orbit coupling are our DFT code's without it, plus the changes that VASP finds in r²SCAN, since our DFT code can't add it with our PAW files that hold 4f electrons in the core."], "caution": "Some of these results are doubtful; see the notes after them.", "values": {"net_doping_per_cm3": [1e+18, 1e+19, 1e+20, 1e+21], "seebeck_coefficient_microvolt_per_K": {"300 K": [790, 592, 394, 199], "600 K": [842, 643, 445, 246], "900 K": [876, 677, 479, 280]}, "seebeck_coefficient_with_scattering_by_density_of_states_microvolt_per_K": {"300 K": [755, 557, 361, 181], "600 K": [833, 635, 436, 240], "900 K": [864, 666, 468, 269]}, "seebeck_coefficient_by_axis_microvolt_per_K": {"best conducting": {"300 K": [790, 592, 394, 196], "600 K": [836, 638, 439, 240], "900 K": [868, 669, 471, 272]}, "second": {"300 K": [787, 589, 391, 203], "600 K": [844, 646, 448, 249], "900 K": [883, 684, 486, 288]}, "third": {"300 K": [794, 595, 397, 198], "600 K": [847, 649, 450, 252], "900 K": [879, 680, 482, 284]}}, "conductivity_over_relaxation_time_1e18_per_ohm_m_s": {"300 K": [0.0041, 0.041, 0.41, 3.8], "600 K": [0.0031, 0.031, 0.31, 2.9], "900 K": [0.0025, 0.025, 0.25, 2.4]}, "conductivity_over_relaxation_time_by_axis_1e18_per_ohm_m_s": {"best conducting": {"300 K": [0.0052, 0.052, 0.52, 4.9], "600 K": [0.0038, 0.038, 0.38, 3.6], "900 K": [0.003, 0.03, 0.3, 2.8]}, "second": {"300 K": [0.0036, 0.036, 0.35, 3.3], "600 K": [0.0027, 0.027, 0.27, 2.6], "900 K": [0.0023, 0.023, 0.23, 2.2]}, "third": {"300 K": [0.0035, 0.035, 0.35, 3.3], "600 K": [0.0027, 0.027, 0.27, 2.6], "900 K": [0.0022, 0.022, 0.22, 2.2]}}, "fermi_level_below_the_valence_band_top_eV": {"300 K": [-0.18, -0.12, -0.06, 0.0], "600 K": [-0.41, -0.29, -0.17, -0.05], "900 K": [-0.66, -0.48, -0.3, -0.12]}, "conductivity_mass_in_electron_masses": {"300 K": [6.9, 6.9, 6.9, 7.4], "600 K": [9.2, 9.2, 9.2, 9.6], "900 K": [11, 11, 11, 12]}, "seebeck_mass_in_electron_masses": {"300 K": [10, 10, 9.9, 9.5], "600 K": [7.4, 7.4, 7.4, 7.1], "900 K": [6.4, 6.4, 6.4, 6.3]}, "highest_power_factor_over_relaxation_time_1e10_W_per_m_K2_s": {"300 K": 15, "600 K": 18, "900 K": 19}, "doping_at_that_power_factor_per_cm3": {"300 K": 1e+21, "600 K": 1e+21, "900 K": 1e+21}, "seebeck_coefficient_at_that_power_factor_microvolt_per_K": {"300 K": 199, "600 K": 246, "900 K": 280}, "gap_of_these_bands_eV": 4.19}, "structure": {"cell": {"a": 5.871, "b": 6.015, "c": 10.203, "beta": 124.82}, "sites": [["Sr", "4e", 0.2604, 0.0443, 0.7487], ["Nd", "2a", 0, 0, 0], ["Ta", "2d", 0.5, 0, 0.5], ["O", "4e", 0.1772, 0.0352, 0.2722], ["O", "4e", 0.2735, 0.6863, 0.0469], ["O", "4e", 0.3732, 0.2729, 0.555]], "relaxed_in": "r²SCAN", "starting_structure": "a measured one from the Crystallography Open Database"}, "ground_state": {"method": "r²SCAN", "program": "our DFT code", "energy_above_hull_meV_per_atom": 0, "magnetic_order_without_4f_moments": "none"}, "notes_on_the_results": {"notes": ["The holes are so heavy that they may hop rather than move in bands, which the calculation assumes.", "The bands have a gap of 4.19 eV, against a gap of 4.25 eV without spin–orbit coupling. The 4f electrons of Nd are held in the core. That leaves out their moments, which would scatter the carriers, and their levels, which may lie in the gap and trap them.", "Within 0.3 eV of their top, the valence bands have maxima at the zone-boundary point k = (0, 0.5, 0.5) (one valley), at the zone-boundary point k = (0, 0.5, 0.5) (one valley, 0.02 eV lower), at the zone-boundary point k = (0.5, 0, 0) (one valley, 0.09 eV lower), at Γ (one valley, 0.15 eV lower) and further off at other points. Here k is in the reciprocal axes of the conventional cell. Valleys with a barrier of under 15 meV between them count as one.", "The highest power factor is sought among the dopings of 10¹⁷ to 10²¹ per cm³ that give the coefficient the carriers' own sign, and leave the Fermi level within 0.5 eV of the gap. At 300, 600 and 900 K it is still rising at one of those limits."]}, "run_times": {"this_property": ["VASP, r²SCAN single point (20 atoms, 18 k-points, light settings): 2.0 min on 4 vCPUs (Intel Xeon).", "VASP, r²SCAN single point (20 atoms, 72 k-points): 2.7 min on 16 vCPUs (AMD EPYC).", "VASP, r²SCAN single point with band energies (20 atoms, 36 k-points, bands at 163 k-points): 12 min on 16 vCPUs (AMD EPYC).", "VASP, r²SCAN+SOC single point with band energies, 2 runs (20 atoms, 36 k-points): 35 min (bands at 45 k-points) and 1.8 h (bands at 200 k-points) on 16 vCPUs (AMD EPYC).", "BoltzTraP2, band interpolation and Boltzmann transport (20 atoms, 24 bands, 205 irreducible k-points): 8 s on 4 vCPUs (AMD EPYC).", "BoltzTraP2, band interpolation and search for valleys (20 atoms, 24 bands, 205 irreducible k-points): 3 s on 4 vCPUs (AMD EPYC).", "Together these used 42 vCPU-hours."]}}